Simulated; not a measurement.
{"film": "Rh", "face": "Rh(111)", "precursor": "Rh(CH2CHCH2)3", "co_reactants": ["CH3OH"], "about": "A calculated cycle of thermal atomic layer deposition (ALD), in growth on one face of the film itself, so it says nothing of nucleation on another material. Its values are calculated, and use a measurement only where they say so. The precursor and the process may never have been tried, and volatility wasn't calculated. * marks an adsorbed species, (g) a gas and (s) a solid. Formulas show which atoms are joined, and no multiple bonds.", "caveat": "In rev-vdW-DF2's tests of this slab with Cl, CO and an adatom, a finer k-mesh than the energies' moved an energy of adsorption by up to 0.01 eV (0.6%), a wider cell (where the site was the same) by 0.04 eV (2.1%), and more held layers by 0.06 eV (3.0%), where the percentages are of those energies' mean size. The clean slab has no moment in rev-vdW-DF2, but r²SCAN+rVV10 has a magnetic state that is 3 meV an atom lower, which isn't used.", "series": ["Thermal ALD on Rh(111) with CH3OH, in which the metal's precursor changes", "Thermal ALD on Rh(111) from Rh(CH2CHCH2)3, in which the co-reactant changes", "Thermal ALD from Rh(CH2CHCH2)3 and CH3OH, in which the film or its face changes"], "conditions": "Rh(CH2CHCH2)3 at 10 Pa for 2 s, then CH3OH at 100 Pa for 10 s, each followed by 5 s in vacuum.", "method": {"slab": "The slab was cut from the crystal at rev-vdW-DF2's lattice (a = 3.811 Å), and is 6.6 Å thick, with its lowest 50% of atoms held.", "dft": "Plane-wave PAW DFT in our DFT code. Each adsorbed fragment and each step was calculated alone on a slab about 11 to 14 Å wide. Learned potentials proposed poses and paths, and rev-vdW-DF2 gave the structures and the adsorbates' harmonic vibrations. r²SCAN+rVV10, optB88-vdW and RPBE are single points on those. optB88-vdW is close kin to rev-vdW-DF2, so their agreement shows little. RPBE has no dispersion, and can leave a molecule unbound on those structures, which acts as a false barrier to its landing, so its kinetics means little for bulky precursors.", "network": "The steps were listed by rule: the loss of each ligand, the scissions of small fragments, chosen transfers of H and of ligands, and the ways to volatile products. A step outside that list may be faster. A metal complex or silane that any of our cycles doses is taken only in the pose in which it lands, even where a step makes it on the face. Some have a form that is lower by 0.2 to about 2 eV, so such a step can be far too slow. A larger ligand breaks down only by the one or two routes that a rough search with the learned potential PET-MAD found easiest, and takes H in one order. That choice matters: for one Ru precursor, adding other cycles' carbon fragments cut the growth 7 to 600 times, and the precursor's own deposition thousands of times.", "rates": "Harmonic transition-state theory, on the adsorbates' own modes less a saddle's lowest, with those under 50 cm⁻¹ raised to that, and ideal gases with their full entropy. There's no tunnelling, and equivalent paths count once. Diffusion and a molecule's landing in its adsorbed state are assumed to have no barrier. An atom joins or leaves a solid, with no barrier, as a bare adatom. On a flat face a lone one usually lies well above the solid, so the last ligand may leave more easily at a real step or island. A metal atom can also do so with one of the face's O, as at a kink, and in a further run with one halogen. Either can give etching, which may or may not be real. Where DFT's layers of a compound film's own elements, or of Al or Zn, gather into islands, atoms also pass straight between those and the solids, which can speed etching as well as growth, though a step's values are a lone adatom's. Other atoms first have to leave theirs.", "simulation": "Our own mean-field rate equations, with 15 sites a nm² and nothing fitted to measurements, ran from the clean face for up to 100 cycles. Residues can go on building up for thousands, so even a growth that isn't marked as still changing may later fall, or stop. By-products never return, one with a metal, Si or B but no C or H leaves no faster than its vapour pressure in that functional allows (where it isn't also a reactant, and the calculated solids and 100 Pa of O2 can make it up; RPBE's is often many powers of ten above the others', and can give false etching), and the face keeps its structure. In a cycle, residues stay on top and block the face, and a solid that their chemical potentials favour is only noted. The precursor was also run by itself, on the steps that all its cycles on this face share, and once more with its metal's carbides, nitrides, oxides and phosphides free to grow and one atomic layer of the film within reach. Any carbon of its own can also become graphite, with no barrier, in a third such run, and in no other. In those three its own O, and its N except on a nitride, are crowded as its other fragments are. No other solid has a surface of its own, so the model can miss the growth of an oxide that ends a real window. The cycles ended sooner only where they repeated exactly, or were very slow to integrate. Any others are marked as still changing if their deposit varied by over 5% plus 0.005 atoms a nm² in the last 30, unless they swing. A swing's mean can depend on the time steps. Bare foreign adatoms that are under 1e-20 a site name no solid, unless the face also holds islands of them, or bare carbon chains.", "crowding": "A fragment's binding weakens as in DFT's layers of it, or of one with the same two or more atoms other than H, and steeply beyond the densest, which a small cell can make too sharp for a large ligand. Any other, and NH3, is raised by the layer's spreading pressure times its van der Waals footprint, and if it's volatile by at most its binding. Any attraction in DFT's layers is left out, unless single atoms gather into islands. A gas with a calculated vapour pressure counts as volatile above 1e-4 Pa, a sharp switch that can itself start or stop the growth. Only this cycle's own layers lend their curves, so another cycle on this face may crowd the same fragment differently. A molecule that may lie on top of the layer takes almost no room, so one that evaporates slowly can pile up past a layer. A metal complex's saddle is raised as its reactants are, and any other by the mean of its two sides. There are no hydrogen bonds between unlike species, so NH3 and H2O are hindered too much. In 5678 of our rev-vdW-DF2 calculations of a fragment or a saddle in a layer of another, made after this rule was chosen, the mean rise was 0.52 eV, and 0.80 eV by this rule, whose mean error was 0.50 eV (77% of the rises' mean size). 40% of those layers were of O, CO, Cl or F, and 75% on pure metals. A full layer can jam, since a step's products need their whole size in it, which can give a false lack of growth. Growth can be very sensitive to those sizes: making one residue 7% smaller cut one cycle's a hundredfold, and giving fragments that differ only in H their own sizes, in place of one, moved some onsets by over 200 K, in several functionals alike. The model also assumes that H crowds only H, that bare metal atoms crowd only each other, that a co-reactant's own O, N, halogen, Si, B, Al or Zn species crowd only each other (but for O beside a halide or oxide precursor), and that all the rest crowd each other. In DFT's layers those groups do crowd each other. The assumption stands in for a real layer's defects and for reactions on top of it, so the groups' amounts can add up to more than a real face holds. One further run has a single group. Where a layer was calculated in two cells, and its lone fragment binds more strongly in the wider one than in the narrower, that gain is left out, as is any smaller repulsion."}, "checks_against_measurements": ["This model missed our pass mark against published processes (70% of each outcome right, and temperatures within 50 K, better than guessing their median and 75% in order). So did an earlier version, whose cases guided its changes. It ran at its own doses, on flat faces, and is fitted to no case, but wasn't built blind to any. Growth counted, self-limited or not, at any temperature that the paper tried, unless one foreign solid stayed favoured. The figures are rev-vdW-DF2's. Its new cases are too few for a pass. Of 6 processes that grew the metal, it grew it in 3, but all of those are just old cases with one more dose. In 6 that grew an oxide or a nitride, it grew no metal, but nothing else either. For 7 precursors, its temperatures of decomposition were a mean 219 K from the published ones (42% of the absolute temperature; +162 K with its sign), or 120 K (23%; +40 K) if their carbon can become graphite, against 85 K for guessing their median. Many of the published ones are only upper bounds, and one is disputed. On the old cases, which are no test of the changes, it grew the metal in 19 of the 24 that did (RPBE in 4, and rev-vdW-DF2 in 2 if every adsorbate crowds every other), and wrongly in 3 of the 11 that didn't. It was off by 78 K (16%; +58 K) in 18 lowest reported temperatures of growth, against 47 K for guessing, and by 267 K (50%; +255 K) in 8 of decomposition, or 126 K (24%; +37 K) with graphite, against 86 K. Temperatures outside 50 to 650 °C count as those ends, and without graphite 9 of the 15 precursors didn't decompose below 650 °C. Most of the processes that grew the metal burn the ligands of Ru, Rh or Ir, and none confirms the model's growth from a chloride, or of a silicide or an aluminide.", "Against the tabulated enthalpies of 26 whole reactions of 12 precursors (halides, carbonyls and RuO₄), for each molecule of precursor, the mean absolute error was 1.57 eV (47% of the mean size) in rev-vdW-DF2, 1.59 (47%) in r²SCAN+rVV10, 1.94 (57%) in optB88-vdW and 1.76 (52%) in RPBE. Every one was too far uphill in every method, so the methods' spread doesn't show this error. VASP repeated three of them in all but RPBE, and was a further 0.05 to 0.36 eV uphill (2% to 13% of the error). In rev-vdW-DF2, 93 differences between them of over 0.3 eV (5.1 on average) were 15% off, and 95% had the right sign. So rev-vdW-DF2 missed our pass mark (0.5 eV and 15%). For 3 that burn two precursors' ligands, the mean absolute error was 5.53 eV (8.9% of the mean size) in rev-vdW-DF2, 4.46 (7.1%) in r²SCAN+rVV10, 5.67 (9.1%) in optB88-vdW and 4.88 (7.8%) in RPBE. So rev-vdW-DF2 missed our pass mark (the same).", "Against 15 barriers of small molecules on Ru, Rh, Ir and NiAl, derived from measurements (three are those of functionals that match molecular beams, one of them RPBE), the mean absolute error was 0.41 eV (46% of the mean size) in rev-vdW-DF2, 0.50 (55%) in r²SCAN+rVV10, 0.35 (39%) in optB88-vdW and 0.16 (18%) in RPBE. On average rev-vdW-DF2 put the 7 from the gas 0.56 eV (77%) too low, the 5 splittings on the surface 0.29 eV (31%) too low and the 3 recombinations 0.28 eV (22%) too high. In rev-vdW-DF2, 29 differences between them of over 0.2 eV (0.87 on average) were 58% off, and 86% had the right sign. So rev-vdW-DF2 missed our pass mark (0.2 eV and 25%, with differences under 50% off and 85% right in sign). RPBE met it. Trends between faces are barely tested. No measured case had a halogen, a precursor or a large ligand, or was on Mo or a silicide.", "Against 9 binding energies of H, O and small molecules on Ru, Rh and Ir, derived from measurements, the mean absolute error was 0.33 eV (29% of the mean size) in rev-vdW-DF2, 0.49 (43%) in r²SCAN+rVV10, 0.33 (29%) in optB88-vdW and 0.29 (25%) in RPBE. In rev-vdW-DF2, all of them were too strong. RPBE's error is mostly that of NH₃ and two alkanes, which it binds too weakly or not at all. In rev-vdW-DF2, 7 differences between them of over 0.2 eV (0.61 on average) were 25% off, and 100% had the right sign. So rev-vdW-DF2 missed our pass mark (0.2 eV and 25%, with differences under 50% off and 85% right in sign). Trends between faces are barely tested. No measured case had a halogen, a precursor or a large ligand, or was on Mo or a compound."], "this_network": {"fragments": 47, "steps": {"with a saddle": 74, "with an estimated top": 1}, "layers": 11}, "how_steps_are_given": "Each functional's list is the reaction energy and the barrier (electronic, in eV), and log10 of the rate constant per second at 200, 300 and 400 °C. All are for the bare face, and count from reactants that lie apart, so crowding changes them. A rate is the constant times each reactant's coverage, and a landing's is for one site at its dose's pressure. The bonds and the prefactor are rev-vdW-DF2's, and the prefactor goes with the electronic barrier at 300 °C. The lists of fastest steps rank only scissions, chosen transfers and desorption, and not additions or most other reverse steps, which may be faster.", "cycle": {"simulation": "rev-vdW-DF2's at 400 °C", "outcome": "unlimited growth, with solid C favoured", "its last cycle's balance for each Rh atom, to two figures, without traces but with side reactions, which an endless supply of gas can make huge": "Rh(CH2CHCH2)3(g) + 0.27 CH3OH(g) → Rh(s) + 0.077 HCHO(g) + 4.5 C2H2(g) + 0.19 CO(g) + 3.5 H2(g)", "route": "One closed route along that cycle's net flows, for one unit of Rh. Others run beside it, so its net reaction needn't be the balance. On balance this route takes up no CH3OH.", "net": {"reaction": "Rh(CH2CHCH2)3(g) → Rh(s) + 9/2 C2H2(g) + 3 H2(g)", "electronic energy, and free energy at 200, 300 and 400 °C with each gas at 1 bar, in eV": {"rev-vdW-DF2": [9.83, 4.28, 3.32, 2.35], "r²SCAN+rVV10": [10.6, 5.05, 4.09, 3.12], "optB88-vdW": [9.57, 4.02, 3.06, 2.09], "RPBE": [8.92, 3.36, 2.4, 1.43]}, "agreement": "The functionals agree on the sign at 300 °C, where they differ by up to 1.69 eV, or 53% of its mean size.", "by_other_methods": {"about": "Enthalpy at 298 K, partly from measurement. The gases and the solid's free atoms are in each method, in Gaussians, with rev-vdW-DF2's vibrations. The atoms condense by their elements' measured enthalpies of sublimation (CRC Handbook, 2000), and a compound forms from its elements in rev-vdW-DF2. It has no spin–orbit coupling, whose lowering of a heavy atom would put deposition further downhill. No rate or simulation uses it. Against the tabulated enthalpies of 12 reductions of gaseous halides and oxides by H₂, the mean absolute error was 0.46 eV (20% of the mean size) in ωB97M-V, 0.55 (23%) in ωB97M(2) and 0.35 (15%) in CCSD(T). So ωB97M-V missed our pass mark (0.5 eV and 15%). On the 26 reactions by which the slabs' methods were checked, the mean absolute error was 0.72 eV (21% of the mean size) in ωB97M-V, 0.85 (25%) in ωB97M(2) and 0.32 (9.4%) in CCSD(T). On the 3 that burn ligands, the mean absolute error was 1.68 eV (2.7% of the mean size) in ωB97M-V, 1.68 (2.7%) in ωB97M(2) and 0.32 (2.1%) in CCSD(T) (on the 1 that gave a value). No scored case had Rh or Ir.", "enthalpy_at_25_°C_eV": {"CCSD(T)": 8.2, "ωB97M-V": 8.04, "ωB97M(2)": 8.66}}}, "doses": [{"dose": "Rh(CH2CHCH2)3", "sum": "Rh(CH2CHCH2)3(g) → Rh(s) + 9/2 C2H2(g) + 3 H2(g)", "steps": [{"step": "Rh(CH2CHCH2)3(g) → Rh(CH2CHCH2)3*", "rev-vdW-DF2": [-2.86, 0.0, 3.7, 3.7, 3.7], "r²SCAN+rVV10": [-3.39, 0.0, 3.7, 3.7, 3.7], "optB88-vdW": [-2.84, 0.0, 3.7, 3.7, 3.7], "RPBE": [-0.22, 0.0, 0.7, 0.2, -0.1]}, {"step": "Rh(CH2CHCH2)3* → Rh(CH2CHCH2)2(CH2CHCH)* + H*", "rev-vdW-DF2": [-0.78, 0.2, 11.9, 12.2, 12.3], "r²SCAN+rVV10": [-0.87, 0.2, 11.9, 12.1, 12.3], "optB88-vdW": [-0.7, 0.23, 11.5, 11.8, 12.0], "RPBE": [-0.73, 0.22, 11.7, 12.0, 12.2], "bonds_at_the_saddle": "C–H 1.56 Å", "log10_prefactor": 13.9}, {"step": "Rh(CH2CHCH2)2(CH2CHCH)* → Rh(CH2CHCH2)2* + CH2CHCH*", "rev-vdW-DF2": [-0.1, 0.16, 11.5, 11.8, 12.0], "r²SCAN+rVV10": [-0.18, 0.15, 11.6, 11.9, 12.1], "optB88-vdW": [-0.08, 0.17, 11.4, 11.7, 11.9], "RPBE": [-0.31, 0.14, 11.8, 12.0, 12.2], "bonds_at_the_saddle": "Rh–C 2.67 Å", "log10_prefactor": 13.2}, {"step": "Rh(CH2CHCH2)2* → Rh(CH2CHCH2)(CH2CHCH)* + H*", "rev-vdW-DF2": [-0.5, 0.34, 9.9, 10.4, 10.7], "r²SCAN+rVV10": [-0.62, 0.27, 10.7, 11.0, 11.3], "optB88-vdW": [-0.41, 0.45, 8.8, 9.4, 9.9], "RPBE": [-0.34, 0.49, 8.4, 9.1, 9.6], "bonds_at_the_saddle": "C–H 1.39 Å", "log10_prefactor": 13.4}, {"step": "Rh(CH2CHCH2)(CH2CHCH)* → Rh(CH2CHCH2)* + CH2CHCH*", "rev-vdW-DF2": [0.38, 0.4, 9.1, 9.8, 10.4], "r²SCAN+rVV10": [0.45, 0.46, 8.5, 9.4, 10.0], "optB88-vdW": [0.4, 0.43, 8.8, 9.6, 10.2], "RPBE": [0.1, 0.2, 11.3, 11.6, 11.9], "bonds_at_the_saddle": "Rh–C 3.12 Å", "log10_prefactor": 13.4}, {"step": "Rh(CH2CHCH2)* → Rh* + CH2CHCH2*", "rev-vdW-DF2": [0.16, 0.38, 8.5, 9.1, 9.5], "r²SCAN+rVV10": [0.1, 0.34, 9.0, 9.5, 9.8], "optB88-vdW": [0.17, 0.41, 8.1, 8.8, 9.2], "RPBE": [0.56, 0.82, 3.8, 5.2, 6.2], "bonds_at_the_saddle": "Rh–C 2.18 Å", "log10_prefactor": 12.4}, {"step": "CH2CHCH2* → CH2CHCH* + H*", "rev-vdW-DF2": [0.06, 0.53, 8.2, 9.0, 9.5], "r²SCAN+rVV10": [0.0, 0.5, 8.6, 9.3, 9.8], "optB88-vdW": [0.17, 0.66, 6.9, 7.9, 8.6], "RPBE": [0.19, 0.68, 6.7, 7.7, 8.4], "bonds_at_the_saddle": "C–H 1.60 Å", "log10_prefactor": 13.7}, {"step": "CH2CHCH* → CH2CHC* + H*", "times": "3", "rev-vdW-DF2": [-0.22, 0.32, 10.7, 11.1, 11.4], "r²SCAN+rVV10": [-0.28, 0.3, 10.9, 11.3, 11.5], "optB88-vdW": [-0.15, 0.4, 9.9, 10.4, 10.8], "RPBE": [-0.17, 0.38, 10.1, 10.6, 11.0], "bonds_at_the_saddle": "C–H 1.57 Å", "log10_prefactor": 13.9}, {"step": "CH2CHC* → CHCHC* + H*", "times": "3", "rev-vdW-DF2": [0.02, 0.55, 8.4, 9.2, 9.8], "r²SCAN+rVV10": [-0.09, 0.49, 9.1, 9.8, 10.3], "optB88-vdW": [0.13, 0.66, 7.2, 8.2, 9.0], "RPBE": [0.15, 0.68, 7.0, 8.1, 8.9], "bonds_at_the_saddle": "C–H 1.58 Å", "log10_prefactor": 14.1}, {"step": "CHCHC* → CCHC* + H*", "times": "3", "rev-vdW-DF2": [0.23, 0.75, 6.4, 7.6, 8.4], "r²SCAN+rVV10": [0.19, 0.75, 6.4, 7.6, 8.4], "optB88-vdW": [0.32, 0.84, 5.5, 6.8, 7.8], "RPBE": [0.29, 0.81, 5.8, 7.1, 8.0], "bonds_at_the_saddle": "C–H 1.63 Å", "log10_prefactor": 14.2}, {"step": "CCHC* → CHC* + C*", "times": "3", "rev-vdW-DF2": [-0.02, 1.13, 2.1, 4.2, 5.6], "r²SCAN+rVV10": [-0.18, 1.13, 2.2, 4.2, 5.6], "optB88-vdW": [0.04, 1.13, 2.2, 4.2, 5.6], "RPBE": [0.07, 1.18, 1.6, 3.7, 5.2], "bonds_at_the_saddle": "C–C 2.15 Å", "log10_prefactor": 14.1}, {"step": "C* + H* → CH*", "times": "3/2", "rev-vdW-DF2": [-0.28, 0.74, 5.5, 6.9, 7.8], "r²SCAN+rVV10": [-0.17, 0.82, 4.7, 6.2, 7.3], "optB88-vdW": [-0.35, 0.74, 5.5, 6.9, 7.9], "RPBE": [-0.37, 0.73, 5.6, 7.0, 8.0], "bonds_at_the_saddle": "C–H 1.61 Å", "log10_prefactor": 13.4}, {"step": "CH* + C* → CHC*", "times": "3/2", "rev-vdW-DF2": [0.45, 1.33, -1.1, 1.3, 3.1], "r²SCAN+rVV10": [0.57, 1.42, -2.1, 0.5, 2.4], "optB88-vdW": [0.45, 1.31, -1.0, 1.5, 3.2], "RPBE": [0.42, 1.3, -0.8, 1.6, 3.3], "bonds_at_the_saddle": "C–C 2.29 Å", "log10_prefactor": 13.0}, {"step": "CHC* + H* → C2H2*", "times": "9/2", "rev-vdW-DF2": [-0.27, 0.7, 6.0, 7.3, 8.3], "r²SCAN+rVV10": [-0.17, 0.75, 5.4, 6.8, 7.8], "optB88-vdW": [-0.4, 0.7, 6.0, 7.3, 8.3], "RPBE": [-0.39, 0.7, 6.0, 7.3, 8.2], "bonds_at_the_saddle": "C–H 1.61 Å", "log10_prefactor": 13.5}, {"step": "C2H2* → C2H2(g)", "times": "9/2", "rev-vdW-DF2": [2.86, 2.86, -13.0, -7.8, -4.2], "r²SCAN+rVV10": [3.15, 3.15, -16.1, -10.4, -6.4], "optB88-vdW": [2.71, 2.71, -11.5, -6.6, -3.1], "RPBE": [2.1, 2.1, -5.0, -1.2, 1.5], "log10_prefactor": 17.3}, {"step": "2 H* → H2*, with no saddle by assumption", "times": "3", "note": "Many starts of H2* fell apart as they relaxed on the learned potential PET-MAD, so the simulation lets it split and rejoin with no saddle, beside any path that has one. DFT didn't test that.", "reaction_energy_eV": {"rev-vdW-DF2": 0.57, "r²SCAN+rVV10": 0.62, "optB88-vdW": 0.53, "RPBE": 0.53}}, {"step": "H2* → H2(g)", "times": "3", "rev-vdW-DF2": [0.47, 0.47, 9.4, 10.2, 10.7], "r²SCAN+rVV10": [0.65, 0.65, 7.4, 8.6, 9.3], "optB88-vdW": [0.39, 0.39, 10.3, 10.9, 11.3], "RPBE": [0.22, 0.22, 12.0, 12.3, 12.6], "log10_prefactor": 14.3}, {"step": "Rh* → Rh(s)", "reaction_energy_eV": {"rev-vdW-DF2": -1.55, "r²SCAN+rVV10": -1.62, "optB88-vdW": -1.47, "RPBE": -1.36}}]}]}, "competing_reactions": {"fastest_steps_of_each_reactant_and_ligand": {"Rh(CH2CHCH2)3*": [{"step": "Rh(CH2CHCH2)3* → Rh(CH2CHCH2)2* + CH2CHCH2*", "rev-vdW-DF2": [-0.93, 0.0, 13.0, 13.1, 13.1], "r²SCAN+rVV10": [-1.04, 0.0, 13.0, 13.1, 13.1], "optB88-vdW": [-0.96, 0.02, 13.0, 13.1, 13.1], "RPBE": [-1.23, 0.0, 13.0, 13.1, 13.1], "bonds_at_the_saddle": "Rh–C 2.63 Å", "log10_prefactor": 13.1}, {"step": "Rh(CH2CHCH2)3* → Rh(CH2CHCH2)2(CH2CHCH)* + H*", "values": "as above"}, {"step": "Rh(CH2CHCH2)3* + H* → Rh(CH2CHCH2)2* + CH3CHCH2*", "note": "Its top isn't a converged saddle, but is held where a learned potential's was.", "rev-vdW-DF2": [-0.54, 0.28, 11.2, 11.8, 12.2], "r²SCAN+rVV10": [-0.57, 0.31, 10.8, 11.5, 12.0], "optB88-vdW": [-0.65, 0.24, 11.6, 12.2, 12.6], "RPBE": [-1.05, 0.05, 13.0, 13.1, 13.1], "log10_prefactor": 14.3}, {"step": "Rh(CH2CHCH2)3* → Rh(CH2CHCH2)3(g)", "rev-vdW-DF2": [2.86, 2.86, -12.1, -6.6, -2.8], "r²SCAN+rVV10": [3.39, 3.39, -17.6, -11.2, -6.8], "optB88-vdW": [2.84, 2.84, -11.9, -6.5, -2.7], "RPBE": [0.22, 0.22, 13.0, 13.1, 13.1], "log10_prefactor": 18.5}], "CH3OH*": [{"step": "CH3OH* → CH3OH(g)", "rev-vdW-DF2": [0.66, 0.66, 9.6, 10.7, 11.4], "r²SCAN+rVV10": [0.82, 0.82, 7.9, 9.2, 10.1], "optB88-vdW": [0.7, 0.7, 9.2, 10.3, 11.1], "RPBE": [0.03, 0.03, 13.0, 13.1, 13.1], "log10_prefactor": 16.5}, {"step": "CH3OH* → CH2OH* + H*", "rev-vdW-DF2": [-0.13, 0.68, 6.4, 7.4, 8.1], "r²SCAN+rVV10": [-0.22, 0.65, 6.8, 7.7, 8.4], "optB88-vdW": [-0.04, 0.79, 5.2, 6.4, 7.3], "RPBE": [0.12, 0.89, 4.1, 5.5, 6.5], "bonds_at_the_saddle": "C–H 1.47 Å", "log10_prefactor": 13.4}, {"step": "CH3OH* → CH3O* + H*", "rev-vdW-DF2": [-0.2, 0.81, 6.1, 7.2, 8.0], "r²SCAN+rVV10": [-0.3, 0.86, 5.6, 6.8, 7.7], "optB88-vdW": [-0.15, 0.85, 5.7, 6.9, 7.8], "RPBE": [0.04, 0.93, 4.8, 6.1, 7.1], "bonds_at_the_saddle": "O–H 1.56 Å", "log10_prefactor": 14.3}], "CH2CHCH2*": [{"step": "CH2CHCH2* → CH2CHCH* + H*", "values": "as above"}]}, "the_precursor_alone": {"about": "One dose and purge of the precursor on the clean face at 400 °C, in rev-vdW-DF2's simulation.", "gases_given_off_less_taken_up_per_nm2": {"H2(g)": 9.4, "C2H2(g)": 1.9, "Rh(CH2CHCH2)3(g)": -1.7}, "left_on_each_nm2": {"CCHC*": 3.6, "C2*": 0.53, "C*": 0.11}, "one_of_its_routes": "Rh(CH2CHCH2)3(g) → Rh(s) + 3 CCHC* + 6 H2(g)", "steps": [{"step": "Rh(CH2CHCH2)3(g) → Rh(CH2CHCH2)3*", "values": "as above"}, {"step": "Rh(CH2CHCH2)3* → Rh(CH2CHCH2)2* + CH2CHCH2*", "values": "as above"}, {"step": "Rh(CH2CHCH2)2* → Rh(CH2CHCH2)(CH2CHCH)* + H*", "values": "as above"}, {"step": "Rh(CH2CHCH2)(CH2CHCH)* → Rh(CH2CHCH2)* + CH2CHCH*", "values": "as above"}, {"step": "Rh(CH2CHCH2)* → Rh* + CH2CHCH2*", "values": "as above"}, {"step": "CH2CHCH2* → CH2CHCH* + H*", "times": "2", "values": "as above"}, {"step": "CH2CHCH* → CH2CHC* + H*", "times": "3", "values": "as above"}, {"step": "CH2CHC* → CHCHC* + H*", "times": "3", "values": "as above"}, {"step": "CHCHC* → CCHC* + H*", "times": "3", "values": "as above"}, {"step": "2 H* → H2*, with no saddle by assumption", "times": "6", "values": "as above"}, {"step": "H2* → H2(g)", "times": "6", "values": "as above"}, {"step": "Rh* → Rh(s)", "values": "as above"}]}, "by_thermodynamics": {"about": "Each reactant's most favourable overall reaction by itself or with the film, whatever its rate, among the calculated solids and this network's gases, by rev-vdW-DF2's free energy at 300 °C.", "Rh(CH2CHCH2)3": {"reaction": "Rh(CH2CHCH2)3(g) → Rh(s) + 21/4 C(s) + 15/4 CH4(g)", "electronic energy, and free energy at 200, 300 and 400 °C with each gas at 1 bar, in eV": {"rev-vdW-DF2": [-5.27, -6.95, -7.27, -7.58], "r²SCAN+rVV10": [-5.4, -7.09, -7.41, -7.71], "optB88-vdW": [-5.31, -6.99, -7.31, -7.62], "RPBE": [-4.77, -6.46, -6.78, -7.08]}, "agreement": "The functionals agree on the sign at 300 °C, where they differ by up to 0.63 eV, or 9% of its mean size."}, "CH3OH": {"reaction": "CH3OH(g) → 1/4 CO2(g) + 3/4 CH4(g) + 1/2 H2O(g)", "electronic energy, and free energy at 200, 300 and 400 °C with each gas at 1 bar, in eV": {"rev-vdW-DF2": [-0.68, -0.99, -1.04, -1.09], "r²SCAN+rVV10": [-0.7, -1.01, -1.06, -1.11], "optB88-vdW": [-0.68, -0.99, -1.04, -1.1], "RPBE": [-0.78, -1.09, -1.15, -1.2]}, "agreement": "The functionals agree on the sign at 300 °C, where they differ by up to 0.11 eV, or 10% of its mean size."}}, "decomposition_in_the_gas": {"method": "Single points in Gaussian bases in our DFT code, on PBE0-D3(BJ) structures, for the single steps that a search with the learned potential OrbMol-v2 found likeliest. Saddles have transition-state theory's rates, and bonds that break without one a ceiling, from rejoining at every collision. The rates are for 10 Pa of the vapour in 100 Pa of N2, and are forward ones alone, so less is lost where the products rejoin. Surfaces, chains and routes of several steps aren't counted, and can be far faster. Against 5 measured rates of silanes' and aluminium alkyls' eliminations at high pressure, the rates were off by a mean factor of 18.1 in ωB97M-V, 19.8 in PBE0-D3(BJ) and 86.0 in r²SCAN-D4. As free-energy barriers, in ωB97M-V, 8 differences between them of over 0.2 eV (0.68 on average) were 29% off, and 100% had the right sign. So ωB97M-V missed our pass mark (tenfold, with differences under 50% off and 85% right in sign). No transition metal's rate was checked, nor the slowing at low pressure. These rates aren't in the simulation.", "Rh(CH2CHCH2)3": {"fastest_at_400_°C": "Rh(CH2CHCH2)3 → Rh(CH2CHCH2)2 + CH2CHCH2", "doubts": ["Some of these results are doubtful; see the notes after them."], "log10 of a ceiling on the calculated channels' forward rate per second at 200, 300 and 400 °C": {"ωB97M-V": [-1.8, 1.6, 3.9], "PBE0-D3(BJ)": [-2.3, 1.6, 4.2], "r²SCAN-D4": [-3.0, 1.0, 3.7], "ωB97M(2)": [-7.4, -2.7, 0.6], "CCSD(T)": [-5.3, -1.0, 2.1]}, "notes_on_the_results": {"doubts": ["The total lacks Rh(CH2CHCH2)3 → RhH(CH2CHCH2)2 + CH2CCH2, which has no rate but may be faster.", "ωB97M-V's energy of Rh(CH2CHCH2)3 → Rh(CH2CHCH2)2 + CH2CHCH2 is 34 kJ/mol below CCSD(T)'s 261 (both electronic), so the main value is unsure.", "The energy of Rh(CH2CHCH2)3 → Rh(CH2CHCH2)2 + CH2CHCH2 by ωB97M(2) lies 51 kJ/mol outside the other functionals' 221 to 227 (all electronic). Either side may be wrong."]}}, "CH3OH": {"fastest_at_400_°C": "CH3OH → CH3 + OH", "log10 of a ceiling on the calculated channels' forward rate per second at 200, 300 and 400 °C": {"ωB97M-V": [-27.2, -20.1, -15.0], "PBE0-D3(BJ)": [-26.3, -19.3, -14.4], "r²SCAN-D4": [-24.5, -17.9, -13.2], "ωB97M(2)": [-27.5, -20.3, -15.2], "CCSD(T)": [-26.8, -19.7, -14.8]}}}}, "simulated_growth": {"about": "Simulated every 25 °C. Growth is the metal's atoms a nm² in the last cycle, and counts from 0.15. It's unlimited, as in chemical vapour deposition, if it's over 30 or if a dose of the precursor by itself still deposits over a quarter as much after 200 to 1,900 s of it, on the shared steps, which lack any traps or routes that this cycle's add. That deposit may then still be changing, by tenfold or more. What one reactant deposits otherwise is named at about that share, and etching is a net loss of the metal. Such rates assume an endless supply of gas. Self-limited growth needn't be saturated, since the cycle may clear the residues that stop a reactant by itself. A window is where growth is self-limited, the metal's share of the deposit is within 9 at.% of the film's, the precursor doesn't go on depositing with its residues, and no foreign solid is named. One is named only if it's favoured at the end of every dose (in unlimited growth, of the precursor's), among the elements and the incomplete set of compounds, nearly all binary, that were calculated. The face also has to hold over one atom a nm² of each of its foreign elements, even if only in whole ligands, so a solid may be favoured within a window too. Of several, the one that gains most for each of its atoms is named, though another may be more stable. All four functionals put every checked deposition from a halide, a carbonyl or RuO4 too far uphill, by about half of its enthalpy's mean size, so a lack of growth, or etching, may be false even where they agree.", "doubt": "As the precursor lands, a ligand already lets go of much of its hold on the metal, so its binding includes that, and its first barriers aren't those of the whole molecule. Whether a search finds such a form is partly chance, and can make similar precursors' binding differ by over 2 eV. The precursor's carbon has no sink in the model's main runs, so any that stays shuts the face, and limits the growth by assumption. A lack of deposition by the precursor alone, or a window's upper end, is therefore no sign that it's stable. In the other limit, if its carbon can also become graphite with no barrier, which may be too easy, the precursor alone first goes on depositing at 175 °C in rev-vdW-DF2. Only bare C atoms and chains become graphite, so any other fragments can jam the face, and delay that by over 100 K.", "rev-vdW-DF2": {"outcomes": {"50 to 375 °C": "no growth of Rh, with solid C favoured", "400 to 650 °C": "unlimited growth, with solid C favoured"}, "°C": [100, 150, 200, 250, 300, 350, 400], "Rh in a cycle": [0, 0, 0, 0, 0.0057, 0.048, 0.37], "Rh from the precursor alone, with no sink for its carbon": [0, 0, 0, 0, 0.0053, 0.045, 0.34], "Rh from the precursor alone, if its residues can form solids, and its carbon graphite, with no barrier": [0, 0, 1.4, 2.3, 20, 260, 140000], "C left in broken ligands by its first dose": [12, 12, 12, 12, 12, 12, 12], "at_375_°C_where_the_cycles_give_no_growth": {"left_on_each_nm2": {"CCHC*": 3.7, "C2*": 0.36, "C*": 0.087}, "most_limiting_step": "C2H2* → C2H2(g), in the dose and purge of Rh(CH2CHCH2)3. Its barrier on the bare face is 2.86 eV. Made ten times faster both ways, it raises the growth a few cycles later from 0.14 to 4.3, the most of 22 tried that pile up no residue. Over the last 20 of 200 more cycles the mean growth is 4.3 with that haste, and 0.14 without."}}, "r²SCAN+rVV10": {"outcomes": {"50 to 400 °C": "no growth of Rh, with solid C favoured", "425 to 650 °C": "unlimited growth, with solid C favoured"}, "°C": [100, 150, 200, 250, 300, 350, 400], "Rh in a cycle": [0, 0, 0, 0, 0, 0.015, 0.099], "Rh from the precursor alone, with no sink for its carbon": [0, 0, 0, 0, 0, 0.01, 0.074], "Rh from the precursor alone, if its residues can form solids, and its carbon graphite, with no barrier": [0, 0, 1.4, 1.6, 7.0, 75, 140000], "C left in broken ligands by its first dose": [12, 12, 12, 12, 12, 12, 12], "at_400_°C_where_the_cycles_give_no_growth": {"left_on_each_nm2": {"CCHC*": 3.7, "C2*": 0.42, "C*": 0.12}, "most_limiting_step": "C2H2* → C2H2(g), in the dose and purge of Rh(CH2CHCH2)3. Its barrier on the bare face is 3.15 eV. Made ten times faster both ways, it raises the growth a few cycles later from 0.099 to 3.2, the most of 22 tried that pile up no residue. Over the last 20 of 200 more cycles the mean growth is 3.2 with that haste, and 0.099 without."}}, "optB88-vdW": {"outcomes": {"50 to 275 °C": "no growth of Rh, with solid C favoured", "300 to 650 °C": "unlimited growth, with solid C favoured"}, "°C": [100, 150, 200, 250, 300, 350, 400], "Rh in a cycle": [0, 0, 0, 0.028, 0.39, 2.7, 5.6], "Rh from the precursor alone, with no sink for its carbon": [0, 0, 0, 0.029, 0.4, 2.7, 5.5], "Rh from the precursor alone, if its residues can form solids, and its carbon graphite, with no barrier": [0, 0.0058, 1.4, 3.6, 43, 470, 140000], "C left in broken ligands by its first dose": [12, 12, 12, 12, 12, 12, 12], "at_275_°C_where_the_cycles_give_no_growth": {"left_on_each_nm2": {"CCHC*": 3.9, "C2*": 0.076}, "most_limiting_step": "C2H2* → C2H2(g), in the dose and purge of Rh(CH2CHCH2)3. Its barrier on the bare face is 2.71 eV. Made ten times faster both ways, it raises the growth a few cycles later from 0.12 to 2.2, the most of 10 tried that pile up no residue. Over the last 20 of 200 more cycles the mean growth is 2.2 with that haste, and 0.12 without."}}, "RPBE": {"outcomes": {"50 to 650 °C": "no growth of Rh, with solid C favoured"}, "°C": [100, 150, 200, 250, 300, 350, 400], "Rh in a cycle": [0, 0, 0, 0, 0.008, 0.028, 0.047], "Rh from the precursor alone, with no sink for its carbon": [0, 0, 0, 0, 0, 0.011, 0.046], "Rh from the precursor alone, if its residues can form solids, and its carbon graphite, with no barrier": [0, 1.1, 20, 34, 22, 16, 11], "C left in broken ligands by its first dose": [9.2, 7.8, 5.4, 4.3, 4.0, 3.9, 3.8], "at_400_°C_where_the_cycles_give_no_growth": {"left_on_each_nm2": {"C*": 3.4, "C2*": 0.98}, "most_limiting_step": "C2H2* → C2H2(g), in the dose and purge of Rh(CH2CHCH2)3. Its barrier on the bare face is 2.10 eV. Made ten times faster both ways, it raises the growth a few cycles later from 0.047 to 0.25, the most of 12 tried that pile up no residue. Over the last 20 of 200 more cycles the mean growth is 0.25 with that haste, and 0.047 without."}}, "rev-vdW-DF2, if every adsorbate crowds every other": {"50 to 425 °C": "no growth of Rh, with solid C favoured", "450 to 650 °C": "unlimited growth, with solid C favoured"}}, "one_simulated_cycle": {"about": "Cycle 3 of rev-vdW-DF2's simulation at 400 °C, on each nm². Only the largest amounts are given.", "doses": [{"dose": "Rh(CH2CHCH2)3", "gases_given_off_less_taken_up": {"C2H2(g)": 1.6, "H2(g)": 1.1, "Rh(CH2CHCH2)3(g)": -0.37}, "left_after_its_purge": {"CCHC*": 3.6, "C2*": 0.53, "C*": 0.11}}, {"dose": "CH3OH", "gases_given_off_less_taken_up": {"H2(g)": 0.17, "CH3OH(g)": -0.097, "CO(g)": 0.069, "HCHO(g)": 0.028, "C2H2(g)": 0.024}, "left_after_its_purge": {"CCHC*": 3.5, "C2*": 0.56, "C*": 0.15}}]}, "simulated_window_up_to_400_°C": {"rev-vdW-DF2": "none", "r²SCAN+rVV10": "none", "optB88-vdW": "none", "RPBE": "none", "agreement": "No functional has one.", "rev-vdW-DF2, if every adsorbate crowds every other": "none"}}